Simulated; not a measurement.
{"formula": "SbAsTeSe2", "space_group": "R3m", "property": "second-order optical susceptibility", "method": {"name": "r²SCAN perturbation theory to third order, for the electrons at low frequency with the ions held, on the structure from r²SCAN+rVV10", "program": "The DFT code, with our own scripts for the figures over directions", "known_error": "The error of these figures isn't known, since our tests against measurement counted no such run."}, "notes": ["The response has local fields but no excitons, and keeps r²SCAN's own gap, which is about 0.3 eV on its k-mesh, though a mesh can miss the band edges.", "If spin–orbit coupling, which this response leaves out, makes the real gap narrower than r²SCAN's is without it, the electrons' response is probably larger, and if it closes or inverts the gap these values don't hold.", "The remaining notes are on the crystal's structure and ground state.", "The ground state's two gaps alone don't show whether spin–orbit coupling has inverted the bands.", "Without spin–orbit coupling, a narrow gap in r²SCAN+rVV10 of a compound of Sb, Te, Hg or Tl can be too wide as well as too narrow.", "With spin–orbit coupling a gap in r²SCAN+rVV10 is usually too narrow, unless the bands are inverted, so it needn't be nearer the real one than the gap without."], "caution": "Some of these results are doubtful; see the notes after them.", "values": {"powder_d_pm_per_V": null, "largest_d_with_pump_and_harmonic_polarised_alike_pm_per_V": null}, "structure": {"cell": {"a": 3.994, "c": 29.117}, "sites": [["Sb", "3a", 0, 0, 0], ["As", "3a", 0, 0, 0.2115], ["Te", "3a", 0, 0, 0.8235], ["Se", "3a", 0, 0, 0.3875], ["Se", "3a", 0, 0, 0.6035]], "relaxed_in": "r²SCAN+rVV10", "starting_structure": "a calculated one, made by putting other elements into a structure from the Materials Project or the Crystallography Open Database and relaxing it with the learned potential PET-OMat"}, "ground_state": {"method": "r²SCAN+rVV10", "program": "dft", "energy_above_hull_meV_per_atom": 6, "magnetic_order": "none"}, "notes_on_the_results": {"notes": ["This run failed a check, so its figures are only in these notes, as calculated, and aren't given as values. In r²SCAN+rVV10 the gap is only 0.28 eV, under our limit of 0.3 eV, below which a response of third order may be far off. In r²SCAN+rVV10 the least direct gap is only 0.28 eV, under our limit of 0.7 eV, below which a response of third order depends strongly on the gap, and may not be converged.", "d = χ⁽²⁾/2 in pm/V, with x along a and z along c: d₂₂ = +1149, d₃₃ = −791, d₃₁ = +385, and symmetry gives the rest.", "Kurtz and Perry's root mean square over orientations, as for a powder, is 899 pm/V. With the pump and its harmonic polarised alike, d reaches 1301 pm/V, at θ = 76° from z and φ = −30° from x.", "The electrons' refractive index at low frequency is 5.892 for light polarised across c and 4.310 along it. Miller's ratio, the powder's d over the cube of the mean susceptibility of 28.3, is 0.040 pm/V. The run bounds its own numerical error at 2.63 pm/V in an entry of d."]}, "run_times": {"this_property": ["r²SCAN DFPT Raman tensors and χ⁽²⁾ with their ground state (5 atoms, 6×6×6 k-mesh, 18×18×18 k-mesh for the density and further k-points of its own for the field's response): 11 min on 16 vCPUs (AMD EPYC)."]}}